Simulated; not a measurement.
{"formula": "Na4P2Se6", "space_group": "C2/m", "property": "refractive index and optical absorption", "method": {"name": "r²SCAN+rVV10 by independent particles, moved to HSE06's gap, without excitons, local fields, phonons or spin–orbit coupling", "program": "dft", "known_error": "In our tests on 54 crystals with direct gaps over 1.2 eV, it missed the refractive index measured below the gap by 3% on average, while Abbe numbers were about a quarter too high, and absorption near the edge was often only half the measured."}, "notes": ["Local fields, which are strong in a molecule or a molecular ion, would lower the index most along its bonds, and can halve the birefringence.", "The onsets share the error of HSE06's gap. In our tests on 150 semiconductors to which it gave 1 to 4 eV, HSE06 missed the measured gap by 0.3 eV on average, and was up to about 1 eV too narrow in ionic ones.", "Coordinates of k are in the reciprocal axes of the conventional cell.", "The remaining notes are on the crystal's structure and ground state.", "The gap in r²SCAN+rVV10 is typically 20 to 30% too narrow, by our tests."], "structure": {"cell": {"a": 6.981, "b": 11.715, "c": 7.751, "beta": 106.29}, "sites": [["Na", "4g", 0, 0.1618, 0], ["Na", "4h", 0, 0.3196, 0.5], ["P", "4i", 0.4492, 0, 0.8456], ["Se", "4i", 0.2812, 0, 0.2468], ["Se", "8j", 0.2265, 0.3444, 0.2308]], "relaxed_in": "r²SCAN+rVV10", "starting_structure": "a guess, made by putting other elements into another crystal's structure, and relaxing or resizing it with learned potentials"}, "values": {"refractive_index_at_long_wavelengths": 2.21, "electronic_permittivity": 4.9, "refractive_index_at_589_nm": 2.33, "refractive_index_at_589_nm_by_polarisation": {"perpendicular to the ab plane": 2.19, "along a": 2.37, "along b": 2.45}, "birefringence_at_long_wavelengths": 0.223, "birefringence_at_589_nm": 0.259, "abbe_number": 13, "onset_of_direct_absorption_at_1_per_μm_eV": 3.28, "onset_above_band_gap_eV": 0.53, "onset_of_direct_absorption_at_10_per_μm_eV": 3.82, "direct_absorption_at_589_nm_per_μm": 0, "efficiency_of_an_ideal_solar_cell_0.5_μm_thick_by_direct_absorption_percent": 2.0}, "ground_state": {"method": "r²SCAN+rVV10", "program": "dft", "energy_above_hull_meV_per_atom": 0, "magnetic_order": "none"}, "notes_on_the_results": {"notes": ["Every transition is moved up by 0.63 eV, which makes the least direct gap 3.02 eV, as in HSE06. The band gap in HSE06 is 2.75 eV, and without phonons nothing is absorbed between the two.", "The transition across r²SCAN+rVV10's least direct gap, at a point near k = (0.31, 1, −0.07), is forbidden or nearly so: its Kane energy 2|p|²/m is under 0.01 eV. The first transition at that point whose mean Kane energy is 1 eV or more lies 1.07 eV higher.", "Some polarisation reaches 1 per μm at 3.20 eV, and at 3.54 eV all of them do, a spread of 0.34 eV. The first polarisation lies along b and the last along c, 90° apart.", "Up to 10 eV, the mean ε₂, smoothed by 0.1 eV, has peaks of 8.8 at 4.9 eV and 10 at 8.4 eV.", "Sunlight (AM1.5G) offers 3.6 mA/cm² above the band gap of 2.75 eV, of which a film 500 nm thick on a mirror, with no reflection at its front, absorbs 0.9 by direct transitions. With only the radiative loss of a perfect absorber with that gap, a film's efficiency would be 2.0%."]}, "run_times": {"this_property": ["HSE06 single point with band energies (12 atoms, 30 k-points, bands at 7 k-points): 19 s on 16 vCPUs (Intel Xeon).", "r²SCAN+rVV10 single point with independent-particle optics (12 atoms, 63 k-points, 127 bands, k·p interpolation between the k-points): 2.1 min on 4 vCPUs (Intel Xeon).", "r²SCAN+rVV10 single point with independent-particle optics (12 atoms, 63 k-points, 1 k-point for the optics, 22 empty bands): 57 s on 4 vCPUs (Intel Xeon).", "Together these used 17 vCPU-minutes."]}}